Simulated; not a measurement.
{"formula": "CeCu2Ge2", "space_group": "I4/mmm", "property": "magnetic moments under pressure", "method": {"name": "r²SCAN, from cells of slightly less and more volume with the shape and atoms relaxed, at 0 K", "program": "dft", "known_error": "In our tests of r²SCAN on three strongly magnetic metals, the net moment's fall with pressure was within 12% of the measured one in two of them, but three times too small in YFe₂, and in 29 crystals whose d ln m/d ln V was 1 or more, another meta-GGA found no magnetic order in half, and typically differed by a factor of two in the rest."}, "notes": ["The remaining notes are on the crystal's structure and ground state.", "r²SCAN leaves the 4f electron of trivalent Ce at the Fermi level, which can make an insulator a metal. A partly filled 4f shell has several states in r²SCAN, and a calculation can end in one that is up to 0.1 eV per atom above the lowest.", "r²SCAN can give a metal moments that are too large, or that the real one lacks, and can choose the wrong order."], "caution": "Some of these results are doubtful; see the notes after them.", "values": {"log_moment_slope_with_log_volume": 0.78, "hydrostatic_bulk_modulus_GPa": 101}, "structure": {"cell": {"a": 4.145, "c": 10.219}, "sites": [["Ce", "2a", 0, 0, 0], ["Cu", "4d", 0, 0.5, 0.25], ["Ge", "4e", 0, 0, 0.3769]], "relaxed_in": "r²SCAN", "starting_structure": "a calculated one from the Materials Project"}, "ground_state": {"method": "r²SCAN", "program": "dft", "energy_above_hull_meV_per_atom": 0, "magnetic_order": "antiferromagnetic"}, "notes_on_the_results": {"notes": ["With 2% less and more volume (steps of 0.02 in ln V), and the shape and atoms relaxed, in the same magnetic order, the pressure changes by +2.12 and −1.94 GPa, which is a bulk modulus of 101 GPa. Each 1% of volume changes a by 0.34% and c by 0.31%.", "The integral of the spin density's size, which is 0.20 μB per atom, changes by −1.63% when squeezed and by +1.49% when stretched, so d ln m/d ln V is 0.78.", "Its elastic constants didn't settle whether the structure is mechanically stable, and these results are for it with its symmetry kept.", "The remaining notes are on the crystal's structure and ground state.", "Learned potentials relaxed some other structures of this formula and put them higher, and DFT didn't calculate them, so one may still be lower."]}, "run_times": {"this_property": ["r²SCAN relaxation in a fixed cell, 7 runs (10 atoms, 480 k-points, spin-polarised): from 94 s (1 step) to 4.5 min (6 steps) on 16 vCPUs (AMD EPYC), summing to 18 min."]}}